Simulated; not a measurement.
{"formula": "SrAg2CuF6", "space_group": "P2_1/c", "property": "a calculation that gave no result", "of": {"calculation": "magnetocrystalline anisotropy", "settings": {"functional": "r2SCAN", "self-consistent": false}}, "method": {"name": "magnetocrystalline anisotropy, for the crystal as relaxed in r²SCAN+U (U = 3 eV on Cu)", "program": "dft"}, "notes": ["The remaining notes are on the crystal's structure and ground state.", "In our tests on five chlorides and bromides, the gap in r²SCAN with a U was up to 1.5 eV too narrow. We have tested no fluoride, whose gap may be several eV too narrow.", "r²SCAN+U can choose the wrong magnetic order, or give one to a crystal that really has none.", "Where Cu is beyond divalent, the gap and the moments can be false: r²SCAN with a U gave both to LaCuO₃, whose films are paramagnetic metals (Wang et al., arXiv:2504.07369, 2025)."], "caution": "The crystal's structure or ground state is in some doubt; see the notes after the results.", "structure": {"cell": {"a": 5.782, "b": 5.846, "c": 10.073, "beta": 120.51}, "sites": [["Ag", "4e", 0.2794, 0.0519, 0.7582], ["Sr", "2a", 0, 0, 0], ["Cu", "2d", 0.5, 0, 0.5], ["F", "4e", 0.1295, 0.0675, 0.2638], ["F", "4e", 0.3059, 0.6844, 0.0685], ["F", "4e", 0.3982, 0.2292, 0.0706]], "relaxed_in": "r²SCAN+U (U = 3 eV on Cu)", "starting_structure": "a calculated one from the Alexandria database"}, "ground_state": {"method": "r²SCAN+U", "program": "dft", "energy_above_hull_meV_per_atom": 70, "magnetic_order": "ferromagnetic", "kind_of_order_is_decided_in_this_method": false}, "notes_on_the_results": {"notes": ["The anisotropy is not settled, since second variation couldn't be solved, and self-consistent runs alone aren't made for an order of so low a symmetry. The finest k-mesh has 36 points, with a smearing of 0.05 eV.", "The remaining notes are on the crystal's structure and ground state.", "The magnetic order is undecided, since the lowest states are too close to rank with confidence."]}, "run_times": {"this_calculation": ["r²SCAN single point with force-theorem magnetic anisotropy, stopped by an error (20 atoms, 36 k-points, spin-polarised): 34 s on 16 vCPUs (AMD EPYC).", "r²SCAN single point (20 atoms, 36 k-points, spin-polarised): 45 s on 4 vCPUs (AMD EPYC).", "pymatgen, Ewald sums of magnetic dipoles: 1 s on 4 vCPUs (AMD EPYC).", "Together these used 12 vCPU-minutes."]}}